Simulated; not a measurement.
{"formula": "Zr4IrZn3", "space_group": "Pmmm", "property": "Mössbauer parameters", "of": {"nucleus": "193Ir"}, "method": {"name": "r²SCAN", "program": "dft", "known_error": "These runs use's own PAW data, which differ from the ground state's."}, "notes": ["Spin–orbit coupling is left out, which can move the gradients at and beside Ir. In our tests it moved some heavy elements' by next to nothing, and Bi's in Bi₂Se₃ by over half."], "values": {"sites": {"Ir": {"isomer_shift_mm_per_s": 1.89, "quadrupole_splitting_mm_per_s": 2.18, "Vzz_1e21_V_per_m2": 13.1, "asymmetry": 0.71, "Vzz_axis": "along a"}}}, "structure": {"cell": {"a": 3.397, "b": 4.65, "c": 9.218}, "sites": [["Zr", "1a", 0, 0, 0], ["Zr", "1c", 0, 0, 0.5], ["Zr", "2r", 0, 0.5, 0.2441], ["Ir", "1f", 0.5, 0.5, 0], ["Zn", "1h", 0.5, 0.5, 0.5], ["Zn", "2s", 0.5, 0, 0.2544]], "relaxed_in": "r²SCAN", "starting_structure": "a calculated one from the Alexandria database"}, "ground_state": {"method": "r²SCAN", "program": "dft", "energy_above_hull_meV_per_atom": 44, "magnetic_order": "none"}, "notes_on_the_results": {"notes": ["The parameters are for atoms at rest. Velocities are for the γ ray of 73 keV. The splitting has the sign of eQVzz, for the ground level's tabulated quadrupole moment Q of +751 mb (Stone, IAEA, INDC(NDS)-0833, 2021).", "By Löwdin's projections in the DFT code, Ir's d orbitals hold 8.00 electrons, and dxy + dx²−y² − (dxz + dyz)/2 − dz² is −0.07, with z along the axis of Vzz. These counts move charge from anions to cations, so they compare only between sites with like neighbours, and to about 0.03 electron. A positive imbalance makes Vzz more positive, but uneven p orbitals, which aren't counted, often outweigh it.", "The isomer shift is against Ir metal, from the density at the nucleus by a straight line that is fitted to the measured shifts of 7 sites. So few sites make the known error itself unsure, and five of them are complex ions, which we calculated in salts of our own choice."]}, "run_times": {"this_property": ["r²SCAN single point with electric field gradients (8 atoms, 2,744 k-points): 82 s on 4 vCPUs (Intel Xeon).", "r²SCAN single point with electric field gradients on a coarser k-mesh as a check (8 atoms, 1,260 k-points): 30 s on 4 vCPUs (Intel Xeon).", "r²SCAN single point (8 atoms, 616 k-points): 37 s on 4 vCPUs (AMD EPYC).", "Together these used 9.9 vCPU-minutes."]}}